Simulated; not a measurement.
{"fragment": "Cu(iPr-amd)", "formula": "CuC8H17N2", "covered_by": "H*, 30 in the cell, or 16.4 a nm²", "abbreviations": {"iPr-amd": "N,N'-diisopropylacetamidinate, C8H17N2"}, "face": "θ-CuAl₂(001)", "about": "Part of a network of reactions for the thermal atomic layer deposition of CuAl2 on itself. The slab was cut from the crystal at rev-vdW-DF2's lattice (a = 6.044, c = 4.870 Å), and is 7.1 Å thick, with its lowest 55% of atoms held and Al outermost. In rev-vdW-DF2 it had the lowest surface energy of 29 endings of 9 low-index faces that aren't polar, each in its smallest cell, at chemical potentials midway between those of the film's equilibria with its two neighbouring solids. In rev-vdW-DF2's tests of this slab with Cl, CO and an adatom, a finer k-mesh than the energies' moved an energy of adsorption by up to 0.07 eV (5.8%), a wider cell (where the site was the same) by 0.02 eV (1.8%), and more held layers by 0.10 eV (8.0%), where the percentages are of those energies' mean size. The film is taken to be this form of the crystal, though it may grow in another, or be amorphous.", "method": "Plane-wave PAW DFT in our DFT code. rev-vdW-DF2 made the structures and vibrations, from starts that learned potentials proposed, and r²SCAN+rVV10, optB88-vdW and RPBE are single points on those structures. optB88-vdW is close kin to rev-vdW-DF2, so their agreement shows little. RPBE has no dispersion, so it binds large fragments too weakly, to the slab and to each other. A star marks what is adsorbed. Energies are electronic, with no zero-point energy unless they say so. PET-MAD ran with D3 dispersion. The slab is Al80Cu30, with its lowest 60 atoms held, in a cell of 1.83 nm² by 25 Å, with a dipole correction. Its k-mesh is 2×2 shifted for structures and 3×3 for energies, which are extrapolated from a Gaussian smearing of 0.2 eV. Each energy had a search for lower electronic states. rev-vdW-DF2's also tested for a magnet, and the other methods have spin only where it found one. In a bond or a structure the slab's atoms are marked (s) and the layer's (l), and z is from the slab's highest atom under the layer alone. Atoms count as bonded within 1.22 times the sum of their covalent radii plus 0.1 Å, and hollows of different stacking aren't told apart. Wavenumbers are with the slab held still, so by the reduced mass the stretch of a bond to one of its atoms is too low, by up to about half where that atom is much the lighter. The layer is held still too, so the stretch of a heavy atom's bond to one of its light atoms can be several times too low. The layer's copies are spectators, and whatever the equation names is added to them. Every structure has that same count, which stay whole on the slab but are arranged anew, and its energy is taken against the layer alone, as its own search arranged it, which needn't be the lowest way. What is added can squeeze the spectators into the rest of a small cell, which can cost more than on a wide face at this coverage. Only a metal atom that is added, bare or in a complex, may bond to spectators, and not if one of its ligands is their like. Any other bond to one counts as another species, and so as another step. Whether such a layer would form, or last at a process's temperature, isn't tested here.", "the_layer_alone_in_rev-vdW-DF2": {"copies_by_their_bonds": {"H to 1 Al": 14, "H to 2 Al": 14, "H to 1 Al and 1 Cu": 2}, "copies_under_a_slab_atom": 4, "it_rebuilds_the_face": "It moves atoms of the slab by up to about 1.4 Å."}, "known_errors": ["Against 9 binding energies of H, O and small molecules on Ru, Rh and Ir, derived from measurements, the mean absolute error was 0.33 eV (29% of the mean size) in rev-vdW-DF2, 0.49 (43%) in r²SCAN+rVV10, 0.33 (29%) in optB88-vdW and 0.29 (25%) in RPBE. In rev-vdW-DF2, all of them were too strong. RPBE's error is mostly that of NH₃ and two alkanes, which it binds too weakly or not at all. In rev-vdW-DF2, 7 differences between them of over 0.2 eV (0.61 on average) were 25% off, and 100% had the right sign. So rev-vdW-DF2 missed our pass mark (0.2 eV and 25%, with differences under 50% off and 85% right in sign). Trends between faces are barely tested. No measured case had a halogen, a precursor or a large ligand, or was on Mo or a compound.", "In all 26 whole reactions that were checked against tabulated enthalpies (of metal halides, carbonyls and RuO₄), all four methods put the way from the gaseous precursor to the film too far uphill, by a mean 1.6 to 1.9 eV a molecule (47% to 57% of the mean size). Their spread doesn't show this error, and how it's shared among the steps is unknown.", "That check is of clean faces. Among spectators only two values were checked, water's binding among O on Ru and CO's barrier to burning among O on Rh (with 0.44 of a layer, against the measured 0.5), and the mean absolute error was 0.18 eV (20% of the mean size) in rev-vdW-DF2, 0.33 (37%) in r²SCAN+rVV10, 0.18 (21%) in optB88-vdW and 0.27 (30%) in RPBE. These are too few for a pass.", "A lower arrangement may exist. A fragment that is no step's reactant has seldom had such a start.", "Of 161 random states and tops on covered faces, a search twice as long from another seed found one lower by over 0.1 eV for 29 (18%), by 1.12 eV at most, and only a higher one for 25. It found one for 1 of the 2 that had none.", "In 14 random cases with no spin in the narrower cells, VASP's r²SCAN+rVV10 gave the saddles' heights over their two ends within 0.008 eV of this program's on average (1.0% of their mean size), and 0.04 eV at worst."], "search": "The learned potential PET-MAD relaxed 112 starts, and then 96 changes to the lowest. The starts brought the free molecule down onto the layer or into a hole in it, or took its poses from the clean face, so a lower form may lie behind a barrier. Some were set aside, as two spectators came within bonding distance (4 starts); one of the slab's atoms left its site (3 starts). Another learned potential relaxed the lowest again. DFT relaxed 4 of the proposed structures.", "reaction": "Cu(iPr-amd)(g) → Cu(iPr-amd)*", "its_energy_eV": {"covered": {"rev-vdW-DF2": -4.17, "r²SCAN+rVV10": -4.48, "optB88-vdW": -4.34, "RPBE": -2.35, "range": "2.13 eV, 56% of their mean size (0.31 eV without RPBE)", "signs": "agree"}, "clean": {"rev-vdW-DF2": -4.31, "r²SCAN+rVV10": -4.68, "optB88-vdW": -4.43, "RPBE": -2.87}}, "rise_from_the_clean_face_eV": {"rev-vdW-DF2": 0.14, "r²SCAN+rVV10": 0.19, "optB88-vdW": 0.1, "RPBE": 0.52, "range": "0.42 eV, 177% of their mean size (0.09 eV without RPBE)", "signs": "agree"}, "in_rev-vdW-DF2": {"bonded": "Cu to 4 Al and 1 Cu; N to 1 Al; Cu to a spectator's H (×2)", "bonded_on_the_clean_face": "Cu to 4 Al and 1 Cu; N to 1 Al", "bonds_to_the_slab_Å": {"Cu1–Al(s)": [2.53, 2.62, 2.74, 2.75], "Cu1–Cu(s)": [2.55], "N18–Al(s)": [1.86]}, "own_bonds_Å": {"C2–C6": 1.51, "Cu1–N7": 1.99, "C6–N7": 1.32, "N7–C8": 1.48, "C8–C10": 1.53, "C8–C14": 1.52, "C6–N18": 1.36, "N18–C19": 1.5, "C19–C21": 1.53, "C19–C25": 1.53}, "bader_charge_e": -0.56, "bader_charges_e": {"Cu1": 0.05, "C2": 0.02, "C6": 1.02, "N7": -1.12, "C8": 0.35, "C10": 0.02, "C14": 0.01, "N18": -1.39, "C19": 0.32, "C21": 0.02, "C25": 0.02}, "work_function_eV": {"the_layer_alone": 5.38, "with_it": 4.48}, "to_the_nearest_spectators_Å": ["Cu1–H(l) 1.74", "Cu1–H(l) 1.76", "H20–H(l) 1.97"], "structure_Å": "Cu1 0.00 0.00 0.49; C2 1.96 -1.05 4.21; H3 1.17 -0.74 4.91; H4 2.92 -0.68 4.58; H5 2.01 -2.15 4.22; C6 1.69 -0.58 2.80; N7 0.54 -0.86 2.21; C8 -0.48 -1.60 2.98; H9 0.02 -2.19 3.76; C10 -1.45 -0.62 3.66; H11 -2.02 -0.05 2.91; H12 -2.17 -1.17 4.29; H13 -0.91 0.10 4.29; C14 -1.23 -2.59 2.11; H15 -0.54 -3.32 1.66; H16 -1.78 -2.06 1.31; H17 -1.96 -3.15 2.70; N18 2.66 0.08 2.12; C19 3.71 0.91 2.81; H20 4.08 1.56 2.00; C21 4.93 0.14 3.30; H22 5.29 -0.56 2.52; H23 4.76 -0.44 4.22; H24 5.75 0.85 3.50; C25 3.11 1.88 3.83; H26 2.77 1.40 4.75; H27 2.26 2.42 3.39; H28 3.87 2.62 4.10; Cu(s) -0.14 0.04 -2.05; Al(s) 2.73 0.08 0.25; Al(s) 0.10 -2.19 -1.16; Al(s) 0.17 2.18 -0.76; Al(s) -2.28 0.23 -0.78; H(l) 0.51 1.64 0.80; H(l) -1.69 0.43 0.79; H(l) 4.41 0.52 0.36"}, "doubts": ["Some of these results are doubtful; see the notes after them."], "notes_on_the_results": {"doubts": ["Cu(iPr-amd)*, with the layer, moves an atom of the slab by about 1.49 Å, so it doesn't simply lie on the face as that was cut."]}, "run_times": ["a search for a fragment's layers with the learned potential PET-MAD (153 atoms): 3,264 s on 16 vCPUs (AMD EPYC).", "anneals by molecular dynamics, and relaxations with a learned potential, and not DFT (140 atoms): 100 s on one shared H100.", "relaxations with a learned potential, and not DFT, 2 runs (140 to 168 atoms): 2 s each on one shared H100.", "rev-vdW-DF2 relaxation of a slab in our DFT code, 9 runs (140 to 168 atoms): 81 to 1,338 s each on 16 vCPUs (AMD EPYC, Intel Xeon).", "rev-vdW-DF2 single point on a slab in our DFT code, with a search for lower electronic states, 6 runs (140 to 168 atoms): 32 to 291 s each on 16 vCPUs (AMD EPYC, Intel Xeon).", "a search for a fragment's poses with the learned potential PET-MAD (138 atoms): 2,123 s on 16 vCPUs (Intel Xeon).", "a search for a fragment's poses among spectators with the learned potential PET-MAD (168 atoms): 3,041 s on 16 vCPUs (AMD EPYC).", "r²SCAN+rVV10 single point on a slab in our DFT code, with a search for lower electronic states, 3 runs (140 to 168 atoms): 163 to 245 s each on 16 vCPUs (AMD EPYC).", "optB88-vdW single point on a slab in our DFT code, with a search for lower electronic states, 3 runs (140 to 168 atoms): 81 to 234 s each on 16 vCPUs (AMD EPYC, Intel Xeon).", "RPBE single point on a slab in our DFT code, with a search for lower electronic states, 3 runs (140 to 168 atoms): 58 to 90 s each on 16 vCPUs (AMD EPYC, Intel Xeon).", "rev-vdW-DF2 force constants of an adsorbate by finite differences in our DFT code, 5 runs (168 atoms): 721 to 3,033 s each on 16 vCPUs (AMD EPYC, Intel Xeon).", "rev-vdW-DF2 relaxation with a molecule's height held in our DFT code, with the learned potential PET-MAD choosing the steps (168 atoms): 1,100 s on 16 vCPUs (Intel Xeon).", "rev-vdW-DF2 single point on a slab in our DFT code, with a search for lower electronic states (168 atoms): 330 s on 32 vCPUs (AMD EPYC).", "r²SCAN+rVV10 single point on a slab in our DFT code, with a search for lower electronic states (168 atoms): 258 s on 32 vCPUs (AMD EPYC).", "optB88-vdW single point on a slab in our DFT code, with a search for lower electronic states (168 atoms): 500 s on 32 vCPUs (Intel Xeon).", "RPBE single point on a slab in our DFT code, with a search for lower electronic states (168 atoms): 250 s on 32 vCPUs (AMD EPYC)."]}